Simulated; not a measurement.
{"formula": "Th2TaNbN6", "space_group": "P2_1/c", "property": "refractive index and optical absorption", "method": {"name": "r²SCAN by independent particles, moved to HSE06's gap, without excitons, local fields, phonons or spin–orbit coupling", "program": "dft", "known_error": "In our tests on 54 crystals with direct gaps over 1.2 eV, it missed the refractive index measured below the gap by 3% on average, while Abbe numbers were about a quarter too high, and absorption near the edge was often only half the measured."}, "notes": ["The onsets share the error of HSE06's gap. In our tests on 150 semiconductors to which it gave 1 to 4 eV, HSE06 missed the measured gap by 0.3 eV on average, and was up to about 1 eV too narrow in ionic ones."], "caution": "Some of these results are doubtful; see the notes after them.", "values": {"refractive_index_at_long_wavelengths": 3.36, "electronic_permittivity": 11.3, "refractive_index_at_589_nm": 3.95, "refractive_index_at_589_nm_by_polarisation": {"perpendicular to the ab plane": 3.67, "along b": 3.9, "along a": 4.28}, "birefringence_at_long_wavelengths": 0.023, "birefringence_at_589_nm": 0.609, "abbe_number": null, "onset_of_direct_absorption_at_1_per_μm_eV": 1.5, "onset_above_band_gap_eV": 0.18, "onset_of_direct_absorption_at_10_per_μm_eV": 1.87, "direct_absorption_at_589_nm_per_μm": 22, "efficiency_of_an_ideal_solar_cell_0.5_μm_thick_by_direct_absorption_percent": 28.4}, "structure": {"cell": {"a": 5.677, "b": 5.748, "c": 9.843, "beta": 125.2}, "sites": [["Th", "4e", 0.2556, 0.042, 0.7501], ["Ta", "2a", 0, 0, 0], ["Nb", "2d", 0.5, 0, 0.5], ["N", "4e", 0.1585, 0.0257, 0.2496], ["N", "4e", 0.2502, 0.7015, 0.0475], ["N", "4e", 0.3439, 0.2005, 0.0476]], "relaxed_in": "r²SCAN", "starting_structure": "a calculated one from the Alexandria database"}, "ground_state": {"method": "r²SCAN", "program": "dft", "energy_above_hull_meV_per_atom": 6, "magnetic_order": "none"}, "notes_on_the_results": {"notes": ["Every transition is moved up by 0.53 eV, which makes the least direct gap 1.32 eV, as in HSE06. That is also its band gap.", "The transition across r²SCAN's least direct gap, at Γ, is weak: its Kane energy 2|p|²/m is 0.80 eV, as a mean over polarisations. That is summed over the 2 transitions within about 0.03 eV of the lowest. The first transition at that point whose mean Kane energy is 1 eV or more lies 0.39 eV higher.", "Some polarisation reaches 1 per μm at 1.36 eV, and at 1.65 eV all of them do, a spread of 0.29 eV. The first polarisation lies along b and the last nearly perpendicular to the ab plane, 90° apart.", "Up to 8 eV, the mean ε₂, smoothed by 0.1 eV, has peaks of 7.3 at 2.2 eV and 12 at 4.6 eV.", "Light of 589 nm lies above the direct gap, so the index there is the real part of a complex one, which we haven't tested and which can change fast with the wavelength. The mean index doesn't rise from 656 nm to 486, where it is 4.12 and 3.57, so it has no Abbe number.", "Sunlight (AM1.5G) offers 35.4 mA/cm² above the band gap of 1.32 eV, of which a film 500 nm thick on a mirror, with no reflection at its front, absorbs 30.2. With only the radiative loss of a perfect absorber with that gap, a film's efficiency would be 28.4%.", "Spin–orbit coupling, which is left out, narrows the least direct gap by 0.07 eV, and may move the onsets by as much.", "The remaining notes are on the crystal's structure and ground state.", "At its size, the gap in r²SCAN is typically 20 to 40% too narrow, by our tests, and can be under half the real one."]}, "run_times": {"this_property": ["HSE06 single point with band energies (20 atoms, 60 k-points, bands at 9 k-points): 40 s on 16 vCPUs (Intel Xeon).", "r²SCAN single point with independent-particle optics (20 atoms, 108 k-points, 206 bands, k·p interpolation between the k-points): 32 s on 16 vCPUs (Intel Xeon).", "r²SCAN single point with independent-particle optics (20 atoms, 108 k-points, 1 k-point for the optics, 94 empty bands): 14 s on 16 vCPUs (Intel Xeon).", "Together these used 23 vCPU-minutes."]}}